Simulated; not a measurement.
{"material": "amorphous Hf₅₅Si₃₄Al₁₁ oxynitride with 50% N", "nominal_atomic_percent": {"Al": 4.3, "Hf": 21.52, "N": 30.44, "O": 30.44, "Si": 13.3}, "how_its_cells_were_made": "The learned potential PET-MAD-S 1.6 cooled 6 melts of about 100 atoms (starting temperature 4300 to 4500 K) at 94 to 99 K/ps, with its pressure corrected to DFT's, to 45% of their starting temperature, and then to 300 K in a few ps. VASP, in r²SCAN+rVV10 without spin, then relaxed each glass's atoms and volume at 0 K. Springs kept the hot anions from pairing. So fast a quench leaves more disorder than a real glass has, and the composition may really crystallise or unmix.", "cell": "Number 6 of 6. One cell's values scatter about the glass's.", "atoms_in_the_cell": {"Al": 5, "Hf": 22, "N": 31, "O": 31, "Si": 13}, "structure": {"method": "A learned potential's quench, last relaxed in r²SCAN+rVV10 by our DFT code.", "cubic_cell_side_angstrom": 10.756, "positions_angstrom": {"Al": [[8.52, 1.61, 6.87], [6.67, 6.58, 5.36], [8.84, 8.24, 3.01], [1.77, 5.18, 4.06], [7.6, 4.13, 5.92]], "Hf": [[0.69, 2.17, 2.14], [10.26, 7.08, 5.93], [8.02, 4.93, 2.41], [0.6, 1.95, 9.35], [6.68, 8.62, 10.58], [3.5, 10.15, 2.49], [5.03, 8.66, 7.59], [2.69, 10.47, 6.89], [8.06, 6.7, 8.13], [10.37, 9.9, 8.07], [0.03, 4.58, 7.44], [10.0, 6.89, 0.07], [5.01, 4.92, 8.15], [2.13, 7.5, 8.89], [5.5, 1.23, 8.82], [5.95, 1.44, 2.64], [10.05, 3.44, 4.56], [10.35, 10.3, 4.8], [7.91, 3.24, 9.41], [5.11, 1.63, 5.68], [0.98, 9.93, 0.48], [2.59, 4.96, 0.74]], "N": [[1.2, 6.48, 7.3], [4.65, 8.49, 3.57], [8.17, 4.07, 4.16], [1.75, 3.35, 3.66], [0.76, 9.76, 6.44], [3.59, 1.03, 9.88], [1.47, 3.3, 8.09], [9.77, 2.83, 10.16], [6.16, 8.32, 5.91], [5.96, 0.25, 4.32], [9.29, 3.33, 6.61], [3.09, 9.29, 8.54], [4.29, 4.63, 10.29], [6.09, 5.95, 3.55], [3.87, 6.73, 7.72], [4.86, 0.13, 7.05], [4.54, 2.89, 7.79], [0.25, 5.1, 5.29], [1.77, 2.96, 0.4], [2.72, 1.81, 6.1], [2.84, 6.5, 4.9], [5.44, 9.89, 9.57], [9.92, 3.61, 2.21], [8.38, 6.19, 6.11], [7.12, 8.42, 3.42], [10.32, 8.02, 4.13], [2.06, 8.79, 3.35], [2.12, 0.66, 1.52], [0.97, 10.71, 9.45], [0.46, 1.29, 4.18], [6.32, 2.55, 10.37]], "O": [[4.28, 2.48, 1.33], [0.32, 8.25, 9.67], [3.3, 0.89, 3.89], [0.16, 8.24, 1.48], [8.89, 0.16, 5.87], [9.21, 10.01, 2.98], [3.38, 8.95, 5.82], [6.92, 2.41, 6.08], [8.07, 9.88, 0.61], [6.28, 7.53, 8.75], [8.88, 6.78, 1.98], [9.33, 8.23, 7.47], [7.02, 4.87, 8.6], [6.1, 4.09, 1.78], [6.03, 5.13, 6.25], [5.21, 10.7, 1.65], [3.15, 4.55, 6.52], [2.39, 6.66, 10.59], [5.14, 3.13, 3.93], [8.38, 7.63, 10.03], [7.5, 1.55, 8.36], [9.96, 1.1, 8.02], [8.49, 4.82, 0.32], [1.23, 6.18, 2.68], [5.78, 7.49, 1.16], [0.32, 5.18, 0.3], [9.7, 5.68, 8.79], [7.83, 1.37, 2.1], [3.05, 9.33, 0.45], [10.27, 0.59, 1.17], [3.72, 5.04, 2.47]], "Si": [[5.12, 4.57, 3.13], [2.91, 3.07, 7.24], [3.77, 10.07, 9.91], [2.99, 1.76, 0.52], [2.74, 6.15, 6.55], [9.95, 4.02, 0.57], [3.2, 8.07, 4.44], [6.09, 9.3, 4.5], [0.81, 7.73, 2.94], [5.24, 3.54, 0.38], [2.09, 1.89, 4.5], [5.84, 7.5, 2.78], [8.76, 0.13, 1.66]]}}, "density": {"method": "The volume that VASP's r²SCAN+rVV10 gave after the learned potential's quench.", "known_error": "It was 4% from the measured density (root mean square) in 45 oxide glasses and dense films.", "g_per_cm3": 7.15}, "thermal_conductivity": {"method": "Calculated by the harmonic theory of Allen and Feldman, in r²SCAN+rVV10 without spin, by our plane-wave PAW DFT code. That relaxed the cell's atoms again at its volume, to 0.003 eV/Å, and found its force constants by perturbation theory, at 500 eV and Γ. They were interpolated to 4×4×4 wavevectors, with the long-ranged forces of the Born charges. A mode's diffusivity sums its couplings to the others by the heat flux, and we gave that sum's delta function a Gaussian's standard deviation of 1.3 meV, which is four spacings of the lower half of the modes. The modes have Bose–Einstein statistics, and the structure is frozen at every temperature. Anharmonicity, the long free paths of sound waves, any electrons' heat and a film's interfaces are left out.", "known_error": "It usually reads low, and it failed its check on films. For about 55 bulk oxide glasses at room temperature, it gave a median 0.8 of the measured value, and 0.65 to 1.1 for eight in ten. About a quarter of those were measured as diffusivities, which we multiplied by our own heat capacities. For 19 oxide and nitride films the median was 0.8 too, but that range was 0.5 to 1.6, and it predicted the changes between one laboratory's films no better than assuming none. In–Zn and In–Ga–Zn oxides read 0.45 to 0.75, and no oxide of Hf or Zr could be checked. Other temperatures are nearly unchecked, and the cold values can be much lower still, as Si₃N₄'s was at 100 K.", "at_300_k_w_per_m_k": 0.688, "along_x_y_and_z_at_300_k_w_per_m_k": [0.725, 0.723, 0.615], "by_temperature_w_per_m_k": {"100 K": 0.324, "150 K": 0.449, "200 K": 0.549, "250 K": 0.628, "300 K": 0.688, "400 K": 0.77, "500 K": 0.819, "600 K": 0.85}}, "dielectric_response": {"method": "Perturbation theory in r²SCAN+rVV10 by our DFT code, on a shifted 2×2×2 mesh, with the ions' part from the harmonic modes at Γ. One soft mode can dominate that part in a cell.", "known_error": "These weren't themselves checked against measurements. In 356 oxide cells both constants were a median 2% above those of a method in VASP, whose static constant erred by about 25% against measured oxides. That one was 1.6 to 1.8 times too high for five of nine films with much La or Zr, and only 0.4 to 0.6 of the four highest measured constants, those of Nb₂O₅, SrTa₂O₆, LaLuO₃ and a bismuth borate.", "electronic_dielectric_constant": 4.75, "static_dielectric_constant": 15.9, "mean_born_charges_e": {"Al": 3.06, "Hf": 4.65, "N": -2.81, "O": -2.37, "Si": 3.33}}, "run_times": ["r²SCAN+rVV10 relaxation, perturbation theory with a field and Allen–Feldman sums in our DFT code (102 atoms): 652 s on 16 vCPUs (AMD EPYC)."]}